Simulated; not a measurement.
{"formula": "BaSrSi", "space_group": "Pnma", "property": "vacancy", "of": {"defect": "Ba vacancy", "charge": 0}, "method": {"name": "r²SCAN supercell, relaxed in a fixed cell", "program": "dft", "known_error": "In 25 pure metals the vacancy's energy was 0.3 eV from the measured one on average and up to 1.1 eV off, and five vacancies other than O's in compounds with a gap were 0.2 to 1.1 eV too low; no alloy or metallic compound was checked, and of magnetic compounds only two oxides, whose O vacancies were 0.3 and 0.9 eV too high."}, "notes": ["Only the neutral defect was calculated, though in a crystal with a gap a charged one may cost less."], "caution": "The crystal's structure or ground state is in some doubt; see the notes after the results.", "values": {"formation_energy_with_its_atom_put_in_its_element_eV": null, "element_as": null, "change_of_net_moment_muB": null}, "structure": {"cell": {"a": 8.598, "b": 5.25, "c": 9.614}, "sites": [["Ba", "4c", 0.0259, 0.25, 0.1754], ["Sr", "4c", 0.1447, 0.25, 0.579], ["Si", "4c", 0.2671, 0.25, 0.8971]], "relaxed_in": "r²SCAN", "starting_structure": "a calculated one from the Alexandria database"}, "ground_state": {"method": "r²SCAN", "program": "dft", "energy_above_hull_meV_per_atom": 0, "magnetic_order": "none"}, "notes_on_the_results": {"notes": ["Its energy isn't settled. The electrons or holes that it frees crowd the bands of so small a supercell, which can make its energy far too high. In a supercell of 72 atoms that repeats every 12.9 Å, the calculation gave 1.95 eV for the vacancy, against bcc Ba (space group Im-3m). That is after 0.50 eV was taken off, by an estimate, for electrons or holes that crowd the bands. A lone vacancy's energy in this crystal may be very different, so nothing here counts as a value. A learned potential (PET-OMat) gave DFT its first guess.", "The remaining notes are on the crystal's structure and ground state.", "Learned potentials relaxed some other structures of this formula and put them higher, and DFT didn't calculate them, so one may still be lower.", "In r²SCAN, a gap as narrow as this crystal's is often half the real one, or less."]}, "run_times": {"this_property": ["The learned potential PET-OMat, relaxations of a supercell with a vacancy (71 atoms, 1 defect position): 53 s on 16 vCPUs (AMD EPYC).", "r²SCAN relaxation in a fixed cell, 3 runs (4 k-points): from 31 s (72 atoms, 4 steps) to 52 s (71 atoms, 4 steps) on 16 vCPUs (Intel Xeon), summing to 2.1 min.", "r²SCAN single point, 6 runs (71 atoms): from 27 s (4 k-points) to 2.0 min (4 k-points, spin-polarised) on 16 vCPUs, summing to 7.7 min.", "r²SCAN single point, 2 runs (12 atoms): 14 s (24 k-points) and 15 s (96 k-points) on 4 vCPUs (Intel Xeon).", "Together these used 2.9 vCPU-hours.", "Its runs, timed or not, include those on the perfect crystal, but not any shared ones behind its element's energy."]}}